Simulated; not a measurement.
{"formula": "Mn3Ga", "space_group": "P6_3/mmc", "property": "optical response and colour of a metal", "method": {"name": "r²SCAN", "program": "dft", "known_error": "In our tests on 21 metals, its reflectance near 633 nm missed the measured one by 4 percentage points in the median, but by 19 to 28 in copper, TiN and AuAl₂, and in an earlier test by 38 in VN."}, "notes": ["The spectrum is that of independent particles, without local fields or spin–orbit coupling. The free electrons' damping isn't calculated, but taken as 0.1 eV. The transitions between bands are smeared by 0.1 eV, and their lifetimes, which would smooth peaks and dips, are left out.", "A reflectance is a flat surface's at normal incidence, and the colour is that of its mirror reflection in daylight. They and ε are means over polarisations. The film is free-standing and has that mean ε, and the sunlight is AM1.5G. The sphere is far smaller than the wavelength, and a value for a range is a mean over photon energy. The dip is the lowest clear local minimum from 390 to 750 nm, and its place is only rough.", "These are the figures of the magnetic order that is given, and can change much with that order. The plasma energy and colour can be far off if the moments are false. Its magnetic order, with its orbitals, has less symmetry than the structure, and so adds to any difference between polarisations. Domains, or warmth, would average that part out.", "The lowest plasmon is taken as the first energy at which ε₁ rises through zero with an ε₂ under 2, or under 5 if that zero is sharp. The strongest peak of energy loss can lie far higher. Over 8 eV ε₁ often grazes zero, so the plasmon can be many eV wide, and another zero could have counted. Its energy hasn't been tested against measurement.", "The remaining notes are on the crystal's structure and ground state.", "r²SCAN can give a metal moments that are too large, or that the real one lacks, and can choose the wrong order.", "r²SCAN's large moments on Mn made several metals' volumes over 5% too large in our tests."], "caution": "The crystal's structure or ground state is in some doubt; see the notes after the results.", "values": {"unscreened_plasma_energy_of_free_electrons_eV": 2.79, "polarisation_of_plasmon_and_onset": "across c", "lowest_plasmon_eV": 14.82, "interband_onset_eV": null, "reflectance_percent": {"450 nm": 45, "550 nm": 46, "633 nm": 50, "650 nm": 51}, "permittivity_at_633_nm": {"ε1": 0.79, "ε2": 17}, "dip_in_reflectance": {"wavelength_nm": 480, "reflectance_percent": 43}, "interband_ε2": {"0.5 eV": 80, "0.75 eV": 49, "1 eV": 34, "1.25 eV": 28, "1.5 eV": 21, "2 eV": 16, "3 eV": 15, "5 eV": 9.0}, "colour_CIELAB": {"L*": 74, "a*": 3, "b*": 2, "C*": 4}, "sunlight_absorbed_by_an_opaque_piece_percent": 46, "daylight_through_a_10_nm_film_percent": 30, "width_of_hyperbolic_range_eV": null, "absorption_of_a_small_sphere_in_water_um2_per_um3": {"400 to 700 nm": 15, "700 to 1350 nm": 6.0}, "mean_interband_ε2_from_800_to_2500_nm": 39}, "structure": {"cell": {"a": 5.526, "c": 4.394}, "sites": [["Mn", "6h", 0.8334, 0.6668, 0.25], ["Ga", "2c", "1/3", "2/3", 0.25]], "relaxed_in": "r²SCAN", "starting_structure": "a calculated one from the Materials Project"}, "ground_state": {"method": "r²SCAN", "program": "dft", "energy_above_hull_meV_per_atom": 0, "magnetic_order": "ferrimagnetic"}, "notes_on_the_results": {"notes": ["The free electrons' plasma energy is 2.79 eV (2.9 across c and 2.7 along c). The plasmon is given for light polarised across c, where the crystal conducts best. That polarisation's ε₁ first rises through zero at 0.32 eV, but with an ε₂ of 91 that is too damped to count as a plasmon. The lowest zero that is sharp, or has little loss, is the plasmon at 14.82 eV.", "For light polarised across c, the ε₂ of the transitions between bands is already over 1 at 0.3 eV, the lowest energy that is looked at, so no onset is given. A clear window, in which it stays under 1 just above the plasmon, is looked for only where the plasmon lies under 5 eV.", "At 633 nm, by axis, ε is 0.78 + 16i across c and 0.80 + 17i along c. Depending on the polarisation, the reflectance runs from 48 to 52%, a contrast of 5 points by the unrounded values.", "The absorption of a small sphere of it in water has no strong, clear peak between 0.5 and 5 eV, but rises to 53 μm² per μm³ by 5 eV. The sphere's plasmon needs ε₁ near −3.5 and a small ε₂.", "From 1.51 eV to 2.18 eV, ε₁ is negative for one polarisation and positive for another, and that is the widest of several such stretches. But to count as hyperbolic it has to be larger in size than ε₂ in both, and no such range is 0.05 eV wide. Within that stretch it comes nearest at 1.64 eV, where ε is −0.18 + 18i across c and −0.16 + 22i along c.", "The order of its spins splits polarisations that the structure makes alike, so its contrast between polarisations and any hyperbolic range may owe something to that order, and aren't given as values.", "The remaining notes are on the crystal's structure and ground state.", "A non-collinear magnetic order, of which none was calculated, is likely to be lower.", "In its magnetic order, a distortion strains the crystal by up to 2.4% and shifts atoms by up to 0.09 Å, which is averaged out in the structure that is given."]}, "run_times": {"this_property": ["r²SCAN single point with independent-particle optics (8 atoms, 1,100 k-points, 67 empty bands, spin-polarised): 26 min on 16 vCPUs (Intel Xeon)."]}}